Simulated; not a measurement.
{"material": "amorphous SiO₂/largely crystalline HfO₂ with an oxide layer of Sr, at 10.9×10¹⁴ cations/cm²", "family": "thinner and thicker dipole layers between amorphous silica and largely crystalline hafnia", "design": {"dopant": "Sr", "codopant": null, "share": 50, "cations": 12}, "added_cations_1e14_per_cm2": {"Sr": 10.88}, "method": "Learned potentials made this structure. NEP89 quenched the two films, and PET-MAD relaxed them, and then, with every mass set to 25 u, melted the middle of the stack at 5000 K, held it at 3200 K for 4.5 ps, cooled it to 1400 K in 9 ps and then to 100 K, and relaxed it. r²SCAN at 500 eV (PAW, Γ point, dipole correction) then relaxed it for up to 12 steps, towards 0.12 eV/Å. Atoms tagged 0 stayed where the potentials put them, and those tagged 2 moved as one body. The undoped stacks' and crystalline oxides' values were calculated beforehand in the DFT code, with the same PAW files. A threshold shift is the vacuum step of a blank, which is the same stack with a layer of HfO₂, less this stack's. The blank's layer has as many cations as this one. What HSE06 adds to the blank is taken from a blank with eight. No cell was tested for whether bonds still join the silica to the hafnia.", "check_against_measurements": "At this dose the method failed its check. With La, Al and Y, mean shifts from the blank were 0.37 V off, where predicting no shift gives 0.29, though the three came out in the measured order. From the stack with no layer, which wasn't the check's zero, they were 0.20 V off. The measured values were interpolated or scaled from other doses, and the other elements and quantities are unchecked at this one. Measured with Sr alone, in other stacks: the most negative of five caps of unknown dose (Kirsch et al., Applied Physics Letters, 2008), whose shifts were 0.25 to 0.6 V in size (Sivasubramani et al., VLSI Symposium 2007).", "limits": "There is no silicon channel, gate metal or fixed charge, and the layer was put at the interface by hand. The potentials have no explicit long-range electrostatics. PET-MAD's energies favour large dipoles more than r²SCAN's do, so it probably exaggerates differences between layers. The slab's free faces can set its gap. The melt's height is fixed by an assumed volume for each oxide, which the added thickness mostly repeats.", "note": "This is one small glass. Its step scatters from glass to glass by 0.6 to 1.2 V, depending on the layer, so only the mean of many is a prediction. A state's shares are as the DFT code divides it among the atoms, and another division would give other shares.", "zero_of_the_shifts": "The blank only adds HfO₂ to HfO₂, which should shift nothing, yet its vacuum step lies 0.41 ± 0.05 V from that of the stack with no layer, for an unknown cause. So the zero of these shifts is unsure by about that much, and those from the blank were mostly more negative than the measured ones.", "threshold_shift_of_all_cells_V": {"mean": -1.608, "standard_error": 0.092, "cells": 128, "mean_from_the_stack_with_no_layer": -1.198}, "r2SCAN": {"vacuum_step_hafnia_less_silica_eV": 0.14, "slab_gap_eV": 3.697, "highest_filled_state_shares": {"O": 0.94, "Si": 0.0, "Hf": 0.02, "Sr": 0.04}, "lowest_empty_state_shares": {"O": 0.66, "Si": 0.19, "Hf": 0.02, "Sr": 0.14}, "threshold_shift_V": -1.999, "largest_force_left_eV_per_angstrom": 0.095, "dopants": {"Sr": {"effective_coordination_number": 5.03, "oxygen_bond_angstrom": 2.499, "share_of_its_oxygens_on_Si": 0.27, "share_of_its_oxygens_on_Hf": 0.73}}, "Si_O_Si_bridges": 45, "oxygens_on_one_Si": 6, "O_O_bonds": 0}, "structure_from_the_learned_potentials": {"cell_angstrom": [10.5, 10.5, 30.0], "elements": "O Si O O O O Si O O O Si O O Si O O Si Si Si O O Si O O O Si Si O Si O O O Si O O Si Si O O Si O Si O Si O O O O Si Si O O Si O O Si O O Si O O O O O O O Si O O O Si O O O Hf O O O O O Hf O O Hf O O Hf O O O Hf O O O Hf O O O Hf O Hf O O O O O O O O O O O Hf O O Hf Hf Hf O O Hf O O Hf Hf Hf Hf Hf Hf Hf O O O Hf Hf Hf O O O O O O Hf O Sr Sr O O O Sr O Sr O Sr O O Sr O Sr O Sr Sr Sr O O Sr Sr O", "tags": "010010001011001101110100101100110100100110001000000100100001011101101111112212221112112212212112212111222112122222112122222121222111111121111212111111111111111111111111", "positions_angstrom": [[7.891, 5.193, 6.36], [9.177, 1.235, 10.756], [6.822, 0.282, 8.09], [1.609, 0.13, 8.04], [2.705, 3.355, 11.898], [0.536, 1.276, 5.919], [8.693, 3.921, 7.024], [8.406, 7.182, 8.061], [2.097, 1.687, 10.12], [0.491, 7.145, 7.954], [9.381, 4.659, 10.084], [7.85, 1.775, 9.878], [2.058, 3.404, 5.41], [9.74, 7.282, 9.0], [9.973, 6.128, 10.043], [6.955, 9.044, 10.117], [4.563, 2.6, 8.299], [1.555, 4.514, 11.34], [4.632, 6.938, 11.703], [8.105, 4.88, 11.129], [5.439, 8.671, 7.793], [1.214, 8.499, 10.604], [3.94, 5.146, 5.271], [1.858, 6.798, 5.681], [4.498, 6.493, 10.133], [4.308, 0.776, 5.97], [7.769, 6.21, 12.211], [0.902, 7.935, 12.02], [6.03, 9.64, 8.944], [7.02, 7.79, 5.887], [2.193, 9.818, 10.833], [3.948, 0.889, 11.824], [7.302, 1.797, 8.356], [10.299, 8.638, 9.727], [4.41, 7.724, 5.526], [0.564, 7.515, 6.357], [7.833, 9.091, 11.523], [9.622, 7.086, 5.729], [4.414, 2.258, 5.221], [3.286, 2.142, 11.016], [9.063, 2.155, 12.052], [1.221, 1.483, 8.843], [6.127, 2.892, 8.396], [3.434, 6.524, 6.007], [6.154, 6.471, 12.098], [3.928, 3.719, 7.344], [5.436, 10.142, 5.613], [4.317, 1.161, 7.562], [8.194, 6.815, 6.481], [3.628, 3.622, 5.755], [8.135, 2.38, 7.072], [1.132, 5.019, 12.801], [0.884, 2.815, 6.339], [3.536, 6.479, 7.617], [10.241, 1.326, 9.509], [1.424, 10.497, 6.418], [8.848, 4.271, 8.585], [2.868, 0.084, 5.682], [5.616, 8.594, 6.176], [0.171, 3.847, 10.663], [0.703, 9.109, 6.1], [8.433, 7.57, 11.627], [3.686, 6.384, 12.844], [4.697, 10.184, 9.714], [10.112, 3.799, 6.251], [4.339, 2.737, 9.926], [3.115, 6.423, 9.246], [1.507, 2.741, 7.856], [2.292, 7.729, 9.625], [8.988, 10.213, 11.248], [3.786, 9.908, 11.018], [2.302, 5.184, 10.023], [5.237, 7.021, 16.034], [8.198, 8.839, 16.884], [10.065, 0.712, 23.249], [8.318, 10.095, 22.962], [10.004, 0.712, 21.102], [6.566, 9.773, 24.774], [8.316, 7.372, 22.77], [8.313, 2.122, 22.763], [0.708, 5.378, 17.167], [1.175, 5.11, 19.064], [6.882, 3.429, 20.317], [4.815, 8.626, 24.351], [10.087, 6.152, 21.08], [1.934, 0.33, 18.882], [1.314, 8.628, 24.355], [1.314, 4.849, 22.965], [0.205, 9.813, 16.312], [4.814, 10.096, 22.96], [8.314, 3.373, 24.349], [8.196, 2.155, 15.314], [8.315, 4.847, 22.963], [2.946, 6.083, 21.121], [8.408, 5.303, 20.09], [3.066, 2.08, 24.719], [3.069, 7.332, 24.727], [1.452, 7.396, 18.056], [6.565, 5.961, 23.254], [3.047, 0.706, 21.162], [10.069, 8.461, 17.527], [6.56, 3.488, 16.852], [4.812, 4.848, 22.964], [6.562, 7.333, 24.722], [6.564, 2.081, 24.717], [8.402, 7.036, 19.05], [6.062, 0.259, 15.498], [4.811, 7.373, 22.767], [5.458, 8.763, 20.127], [4.812, 2.122, 22.763], [10.061, 2.079, 24.722], [1.314, 10.097, 22.962], [3.064, 0.712, 23.248], [1.311, 7.375, 22.773], [4.042, 9.288, 17.766], [8.399, 2.012, 20.532], [8.316, 8.625, 24.353], [8.532, 2.962, 17.157], [3.063, 9.774, 24.775], [1.311, 2.124, 22.765], [4.813, 3.373, 24.349], [10.066, 9.772, 24.778], [10.062, 7.33, 24.731], [1.284, 6.913, 20.12], [10.064, 5.963, 23.257], [1.157, 10.163, 20.508], [1.313, 3.375, 24.351], [6.566, 0.71, 23.247], [3.063, 5.963, 23.256], [5.902, 2.242, 15.343], [10.454, 8.741, 19.729], [5.615, 3.143, 13.636], [6.745, 0.822, 21.15], [3.552, 7.44, 16.94], [4.778, 6.909, 20.52], [5.201, 2.371, 20.668], [6.564, 4.521, 24.777], [6.581, 6.116, 21.04], [10.058, 6.781, 16.328], [9.552, 3.58, 20.52], [4.973, 1.154, 19.091], [10.064, 4.52, 24.779], [3.92, 10.017, 19.623], [3.063, 4.521, 24.779], [8.556, 10.293, 14.852], [7.516, 6.418, 16.733], [2.572, 8.602, 20.438], [4.437, 8.63, 11.809], [8.235, 5.709, 13.635], [3.507, 4.335, 14.155], [3.848, 3.563, 20.063], [9.609, 3.744, 13.832], [8.393, 1.504, 18.529], [8.025, 8.674, 20.754], [8.639, 4.675, 18.178], [4.386, 6.434, 18.664], [1.536, 3.449, 20.731], [2.484, 5.565, 16.235], [6.528, 3.022, 11.549], [7.136, 9.458, 12.909], [5.186, 8.746, 14.305], [6.503, 10.189, 17.795], [4.297, 4.085, 17.807], [2.955, 8.561, 15.38], [10.34, 3.724, 16.335], [1.398, 7.209, 14.055], [2.453, 0.255, 16.49], [3.994, 2.508, 15.911]]}, "structure_after_r2SCAN": {"cell_angstrom": [10.5, 10.5, 30.0], "elements": "O Si O O O O Si O O O Si O O Si O O Si Si Si O O Si O O O Si Si O Si O O O Si O O Si Si O O Si O Si O Si O O O O Si Si O O Si O O Si O O Si O O O O O O O Si O O O Si O O O Hf O O O O O Hf O O Hf O O Hf O O O Hf O O O Hf O O O Hf O Hf O O O O O O O O O O O Hf O O Hf Hf Hf O O Hf O O Hf Hf Hf Hf Hf Hf Hf O O O Hf Hf Hf O O O O O O Hf O Sr Sr O O O Sr O Sr O Sr O O Sr O Sr O Sr Sr Sr O O Sr Sr O", "tags": "010010001011001101110100101100110100100110001000000100100001011101101111112212221112112212212112212111222112122222112122222121222111111121111212111111111111111111111111", "positions_angstrom": [[7.891, 5.193, 6.36], [9.19, 1.238, 10.702], [6.822, 0.282, 8.09], [1.609, 0.13, 8.04], [2.705, 3.356, 11.894], [0.536, 1.276, 5.919], [8.693, 3.921, 7.024], [8.406, 7.182, 8.061], [2.047, 1.679, 10.154], [0.491, 7.145, 7.954], [9.453, 4.652, 10.062], [7.844, 1.813, 9.875], [2.058, 3.404, 5.41], [9.74, 7.282, 9.0], [10.048, 6.116, 10.011], [6.959, 8.99, 10.061], [4.563, 2.6, 8.299], [1.612, 4.512, 11.249], [4.678, 6.952, 11.604], [8.23, 4.88, 11.163], [5.439, 8.671, 7.793], [1.171, 8.533, 10.612], [3.94, 5.146, 5.271], [1.858, 6.798, 5.681], [4.556, 6.551, 10.02], [4.308, 0.776, 5.97], [7.798, 6.238, 12.174], [0.725, 8.236, 12.072], [6.03, 9.64, 8.944], [7.02, 7.79, 5.887], [2.244, 9.789, 10.717], [3.91, 0.865, 11.834], [7.302, 1.797, 8.356], [10.291, 8.657, 9.674], [4.41, 7.724, 5.526], [0.564, 7.515, 6.357], [7.866, 9.066, 11.437], [9.622, 7.086, 5.729], [4.414, 2.258, 5.221], [3.26, 2.122, 11.03], [9.198, 2.129, 12.005], [1.221, 1.483, 8.843], [6.127, 2.892, 8.396], [3.434, 6.524, 6.007], [6.181, 6.408, 11.984], [3.928, 3.719, 7.344], [5.436, 10.142, 5.613], [4.317, 1.161, 7.562], [8.194, 6.815, 6.481], [3.628, 3.622, 5.755], [8.135, 2.38, 7.072], [1.124, 5.14, 12.624], [0.884, 2.815, 6.339], [3.536, 6.479, 7.617], [10.211, 1.32, 9.415], [1.424, 10.497, 6.418], [8.848, 4.271, 8.585], [2.868, 0.084, 5.682], [5.616, 8.594, 6.176], [0.248, 3.814, 10.559], [0.703, 9.109, 6.1], [8.458, 7.542, 11.484], [3.635, 6.365, 12.616], [4.734, 10.242, 9.712], [10.112, 3.799, 6.251], [4.303, 2.702, 9.913], [3.129, 6.4, 9.234], [1.507, 2.741, 7.856], [2.207, 7.589, 9.749], [8.972, 10.213, 11.142], [3.81, 9.905, 10.995], [2.414, 5.072, 9.919], [5.225, 7.031, 15.726], [8.263, 8.93, 16.462], [10.22, 0.925, 22.888], [8.472, 10.309, 22.601], [10.164, 0.947, 20.742], [6.72, 9.987, 24.412], [8.471, 7.585, 22.408], [8.468, 2.336, 22.401], [0.71, 5.462, 16.939], [1.355, 5.284, 18.795], [7.036, 3.639, 19.911], [4.969, 8.84, 23.99], [10.204, 6.384, 20.717], [2.054, 0.57, 18.539], [1.469, 8.841, 23.993], [1.468, 5.063, 22.603], [0.265, 9.93, 16.028], [4.969, 10.31, 22.598], [8.469, 3.586, 23.987], [8.304, 2.304, 15.065], [8.47, 5.06, 22.601], [3.119, 6.311, 20.786], [8.586, 5.518, 19.708], [3.221, 2.294, 24.357], [3.224, 7.545, 24.366], [1.528, 7.561, 17.749], [6.72, 6.174, 22.892], [3.199, 0.918, 20.795], [10.113, 8.553, 17.228], [6.753, 3.759, 16.564], [4.967, 5.062, 22.602], [6.716, 7.546, 24.36], [6.718, 2.294, 24.355], [8.593, 7.236, 18.631], [6.179, 0.461, 15.264], [4.966, 7.587, 22.406], [5.61, 9.0, 19.746], [4.967, 2.336, 22.401], [10.216, 2.293, 24.36], [1.469, 10.311, 22.6], [3.219, 0.925, 22.886], [1.466, 7.589, 22.411], [4.145, 9.463, 17.401], [8.553, 2.221, 20.2], [8.471, 8.839, 23.992], [8.69, 3.128, 16.868], [3.218, 9.987, 24.413], [1.466, 2.338, 22.403], [4.968, 3.586, 23.987], [10.221, 9.986, 24.416], [10.217, 7.544, 24.369], [1.449, 7.092, 19.813], [10.219, 6.176, 22.895], [1.292, 10.355, 20.149], [1.468, 3.589, 23.989], [6.721, 0.923, 22.885], [3.218, 6.177, 22.894], [6.038, 2.427, 15.13], [10.567, 8.958, 19.386], [5.658, 3.258, 13.408], [6.902, 1.034, 20.785], [3.57, 7.571, 16.676], [4.934, 7.16, 20.198], [5.363, 2.566, 20.305], [6.718, 4.735, 24.415], [6.756, 6.357, 20.653], [10.19, 6.902, 15.982], [9.698, 3.794, 20.132], [5.131, 1.35, 18.726], [10.219, 4.734, 24.417], [4.046, 10.237, 19.243], [3.217, 4.735, 24.417], [8.726, 10.436, 14.559], [7.611, 6.516, 16.224], [2.713, 8.814, 20.07], [4.501, 8.635, 11.748], [8.235, 5.832, 13.632], [3.556, 4.47, 14.072], [4.003, 3.753, 19.727], [9.687, 3.835, 13.631], [8.539, 1.662, 18.205], [8.178, 8.869, 20.413], [9.016, 4.904, 17.774], [4.459, 6.669, 18.373], [1.694, 3.515, 20.326], [2.514, 5.704, 15.992], [6.444, 3.243, 11.326], [7.187, 9.397, 12.824], [5.256, 8.948, 14.227], [6.673, 10.322, 17.524], [4.449, 4.352, 17.525], [2.991, 8.696, 15.103], [10.537, 3.763, 16.014], [1.377, 7.288, 13.989], [2.505, 0.416, 16.166], [4.145, 2.687, 15.721]]}, "run_times": ["melt and quench of 2 cells with the learned potential PET-MAD, 64 runs (168 atoms): 3,206 to 5,577 s each on 4 vCPUs (AMD EPYC, Intel Xeon).", "r²SCAN relaxation, 128 runs (168 atoms): 98 to 1,326 s each on 16 vCPUs (AMD EPYC, Intel Xeon).", "HSE06 single point, 4 runs (168 atoms): 426 to 1,154 s each on 16 vCPUs (AMD EPYC, Intel Xeon)."]}